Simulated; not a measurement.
{"formula": "Sc2Al", "space_group": "P6_3/mmc", "property": "electric field gradients and quadrupole couplings", "method": {"name": "r²SCAN", "program": "dft", "known_error": "In our tests on 74 crystals, none a known magnet or with a U, 83 quadrupole couplings lay typically 10% from the measured ones, but small ones can be far off, and in four salts with nearly degenerate d orbitals Fe's Mössbauer splittings were mostly 1.6 to 3 times too large."}, "notes": ["The gradients are for atoms at rest. Vzz is the tensor's principal value of largest size. A coupling is the size of eQVzz/h, for the isotope's tabulated quadrupole moment Q (Stone, IAEA, INDC(NDS)-0833, 2021). A site's number counts its element's sites in the structure's order.", "The gradients are those of the magnetic state, whose order, uneven filling of the orbitals or slight distortion can give a site a gradient or an asymmetry that the structure's symmetry forbids. Where it makes a site's atoms differ, the largest is given. An NQR line leaves out the hyperfine field of that order, which would split it."], "caution": "Some of these results are doubtful; see the notes after them.", "values": {"sites": {"Sc1": {"Vzz_1e21_V_per_m2": -1.49, "asymmetry": 0.0, "isotope": "45Sc", "quadrupole_coupling_size_MHz": 7.94, "highest_NQR_line_MHz": 1.7}, "Sc2": {"Vzz_1e21_V_per_m2": 0.75, "asymmetry": 0.0, "isotope": "45Sc", "quadrupole_coupling_size_MHz": 3.99, "highest_NQR_line_MHz": 0.855}, "Al": {"Vzz_1e21_V_per_m2": 0.8, "asymmetry": 0.0, "Vzz_axis": "along c (towards a neighbouring Sc)", "isotope": "27Al", "quadrupole_coupling_size_MHz": 2.84, "highest_NQR_line_MHz": 0.851}}}, "structure": {"cell": {"a": 4.891, "c": 6.163}, "sites": [["Sc", "2a", 0, 0, 0], ["Sc", "2c", "1/3", "2/3", 0.25], ["Al", "2d", "1/3", "2/3", 0.75]], "relaxed_in": "r²SCAN", "starting_structure": "a calculated one from the Open Quantum Materials Database"}, "ground_state": {"method": "r²SCAN", "program": "dft", "energy_above_hull_meV_per_atom": 0, "magnetic_order": "ferromagnetic", "kind_of_order_is_decided_in_this_method": false}, "notes_on_the_results": {"notes": ["By Löwdin's projections, Al's p orbital along the axis of Vzz holds 0.94 electrons, and the two across it 0.99 each on average. These counts move charge from anions to cations, so they compare only between sites with like neighbours, and to about 0.03 electron. In our tests an imbalance of under 0.2 electron followed the gradient poorly.", "At Sc1 and Sc2, a coarser mesh of k-points may change the gradient by up to a quarter, or by 0.04 × 10²¹ V/m² where it is small.", "The remaining notes are on the crystal's structure and ground state.", "The crystal's relaxation began in space group Pnma with 12 atoms in the primitive cell, and ended within 0.03 Å of the higher symmetry of space group P6_3/mmc.", "The magnetic order is undecided, since the lowest states are too close to rank with confidence. DFT often gives a metal weak moments that the real one lacks, so this one's may not be real."]}, "run_times": {"this_property": ["r²SCAN single point with electric field gradients, 2 runs (12 atoms, spin-polarised): 22 s (336 k-points) and 43 s (768 k-points) on 16 vCPUs (AMD EPYC).", "r²SCAN single point (12 atoms, 336 k-points, spin-polarised): 31 s on 16 vCPUs (AMD EPYC).", "Together these used 26 vCPU-minutes."]}}